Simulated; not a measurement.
{"formula": "BaB2Se4", "space_group": "Cc", "property": "point defect", "of": {"defect": "Nd on Ba's site"}, "method": {"name": "r²SCAN+rVV10 supercell at one k-point, searched from several starting structures in PBEsol, corrected for its size, and set against HSE06's band edges, with the 4f electrons of Nd held in the core, as many as Nd³⁺ has", "program": "VASP 6.6.1, with our DFT code for the band edges and the permittivity, and pydefect 0.10.1 for the correction", "known_error": "This sort of defect wasn't checked systematically, but donors' levels deeper than 0.1 eV were 0.4 eV from measured ones on average, and anion vacancies' 0.6 eV; any level at which the 4f shell of Nd gains or loses an electron is missing, and so is any charge that needs one; formation energies were 0.5 eV off for Schottky and Frenkel pairs, nearly all in halides, and a like calculation of neutral oxygen vacancies was 0.8 eV off."}, "notes": ["Charges from +1 to −1 were calculated, in a supercell of 56 atoms whose images lie 11.7 Å apart. There, at one mean-value k-point, away from Γ, VASP relaxed eleven defect structures with PBEsol, and then, with r²SCAN+rVV10, the best at each charge that the defect held. A relaxation stops, often at its first step in the second functional, once it is predicted to gain under 4 meV more in the first or 8 meV in the second, and that gain is counted. One that runs out of steps may have up to 50 meV left. The size correction (after Kumagai and Oba) uses a static permittivity of 9.0 to 10.7 by axis.", "The 4f electrons of Nd are held in the core, so any band edge, level or trapping that they would bring is left out.", "The remaining notes are on the crystal's structure and ground state.", "The gap in r²SCAN+rVV10 is typically 20 to 30% too narrow, by our tests."], "caution": "Some of these results are doubtful; see the notes after them.", "values": {"host_band_gap_eV": 2.92, "stable_charges": [1, 0, -1], "transition_levels": [{"charges": "+1/0", "above_valence_band_eV": 2.08, "below_conduction_band_eV": 0.84}, {"charges": "0/-1", "above_valence_band_eV": 2.44, "below_conduction_band_eV": 0.48}], "formation_energy_with_fermi_level_at_valence_band_top_eV": {"+1": 0.21, "0": 2.3, "-1": 4.74}, "formation_energy_with_fermi_level_in_mid_gap_eV": 1.68, "growth_for_these_energies": {"favours_the_defect": "most", "chemical_potentials_from_elements_at_0_K_eV": {"Nd": -5.53, "Ba": -4.89}, "in_equilibrium_with": ["solid BSe from our own calculations", "solid Ba₂B₄Se₁₃ from the Materials Project", "solid Nd₁₀Se₁₉ from the Materials Project"]}, "unpaired_electrons_outside_4f_shells": {"+1": 0, "0": 1, "-1": 0}, "capture_of_a_carrier": {"charge_before": 0, "captures": "hole", "zero_phonon_line_eV": 2.08, "relaxation_energy_eV": 0.85, "mean_phonon_energy_meV": 38, "huang_rhys_factor": null, "classical_barrier_to_nonradiative_capture_eV": 0.45, "emission_peak_if_radiative_eV": 1.23, "emission_width_at_300_K_eV": 0.53}}, "structure": {"cell": {"a": 6.927, "b": 16.517, "c": 6.38, "beta": 112.34}, "sites": [["Ba", "4a", 0, 0.1556, 0], ["B", "4a", 0.0821, 0.4798, 0.9101], ["B", "4a", 0.3109, 0.1352, 0.588], ["Se", "4a", 0.105, 0.2191, 0.5301], ["Se", "4a", 0.2712, 0.4854, 0.7311], ["Se", "4a", 0.3088, 0.0475, 0.7906], ["Se", "4a", 0.4904, 0.1399, 0.4133]], "relaxed_in": "r²SCAN+rVV10", "starting_structure": "a guess, made by putting other elements into another crystal's structure, and relaxing or resizing it with learned potentials"}, "ground_state": {"method": "r²SCAN+rVV10", "program": "our DFT code", "energy_above_hull_meV_per_atom": 0, "magnetic_order": "none"}, "notes_on_the_results": {"notes": ["Aligned by the mean electrostatic potential, HSE06's valence-band top lies 0.29 eV below r²SCAN+rVV10's, and its conduction-band bottom 0.24 eV above r²SCAN+rVV10's, whose gap is 2.39 eV with the supercell's settings. Unless it is said below, a deep level stays put while those edges move, so its depth changes by that edge's shift.", "At a charge of +1, it has 9 Se at 3.03 to 4.03 Å and 4 B at 3.30 to 3.92 Å, where Ba had 10 Se at 3.35 to 4.06 Å and 4 B at 3.56 to 4.00 Å (of which 1 Se is now 4.37 Å away). At a charge of 0, with one unpaired electron and 74% of the atoms' spin on one Nd and one B, it has 3 B at 2.77 to 3.92 Å and 7 Se at 2.94 to 3.35 Å, where Ba had 10 Se at 3.35 to 4.06 Å and 4 B at 3.56 to 4.00 Å (of which 1 B is now 4.41 Å away and 3 Se are now 3.83 to 4.87 Å away), and lies 0.8 Å off the site. At a charge of −1, it has 2 B at 2.51 to 3.87 Å and 7 Se at 2.94 to 3.57 Å, where Ba had 10 Se at 3.35 to 4.06 Å and 4 B at 3.56 to 4.00 Å (of which 2 B are now 4.04 to 4.47 Å away and 3 Se are now 3.85 to 4.90 Å away), and lies 0.8 Å off the site.", "At a charge of 0 the defect can capture a hole from the valence-band top, which frees 2.08 eV. The atoms then move, by 14.0 amu^½ Å in mass-weighted distance, and give 0.85 eV to phonons, so the emission peaks at 1.23 eV. Of that relaxation, 0.13 eV is the correction for the cell's size, mostly for the ions' polarisation beyond it. The motion and its forces are only those within the cell. By the forces that set off that motion, the phonons' mean energy is 38 meV, and so the Huang–Rhys factor is 23. That makes the band 0.42 eV wide at half its height in the cold, and 0.53 eV at 300 K. The two states' parabolas cross 0.45 eV up, which is the classical barrier to capture without light. Any error in HSE06's gap passes into these energies. Stiff modes rule the phonons' mean energy, and far softer ones the atoms' motion, so that Huang–Rhys factor can't be trusted. This isn't the light of a transition within Nd's own d or f shells, which wasn't calculated. In our tests in GaN, this method's emission peaks were 0.15 to 0.9 eV too low.", "Only the nearest neighbours are listed, so longer bonds may be left out. HSE06 often makes so wide a gap too narrow, by a few tenths of an eV or, in the widest, by over 2 eV, so levels may lie further from one edge or both than is given, and one just inside the true gap may be missed. The edges' error also passes into the formation energies of charged states, and of those with a shallow or localised carrier."]}, "run_times": {"this_property": ["Our DFT code, r²SCAN single point, 2 runs (14 atoms): 16 s (32 k-points) and 33 s (120 k-points) on 4 vCPUs (AMD EPYC).", "Our DFT code, r²SCAN single point with band energies (14 atoms, 32 k-points, bands at 80 k-points): 21 s on 16 vCPUs (AMD EPYC).", "Our DFT code, r²SCAN single point with band energies, 2 runs (14 atoms, 32 k-points): 22 s (bands at 15 k-points) and 26 s (bands at 25 k-points) on 4 vCPUs (AMD EPYC).", "Our DFT code, HSE06 single point with band energies (14 atoms, 32 k-points, bands at 3 k-points): 2.9 min on 16 vCPUs (AMD EPYC).", "Our DFT code, r²SCAN single point with band energies (14 atoms, 60 k-points, bands at 4 k-points): 22 s on 4 vCPUs (AMD EPYC).", "Our DFT code, r²SCAN DFPT Γ-point phonons, permittivity and Born charges with their ground state (14 atoms, 48 k-points, further k-points of its own for the field's response): 75 s on 16 vCPUs (AMD EPYC).", "pydefect, finite-size charge corrections, 12 runs: 2 to 3 s each on 4 vCPUs, summing to 27 s.", "Its runs, timed or not, include those on the perfect crystal, and any on an element, but not those behind its hull of competing phases."]}}